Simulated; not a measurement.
{"formula": "BaAu2ZnAl", "space_group": "I-4m2", "property": "optical response and colour of a metal", "method": {"name": "r²SCAN", "program": "dft", "known_error": "In our tests on 21 metals, its reflectance near 633 nm missed the measured one by 4 percentage points in the median, but by 19 to 28 in copper, TiN and AuAl₂, and in an earlier test by 38 in VN."}, "notes": ["The spectrum is that of independent particles, without local fields or spin–orbit coupling. The free electrons' damping isn't calculated, but taken as 0.1 eV. The transitions between bands are smeared by 0.1 eV, and their lifetimes, which would smooth peaks and dips, are left out.", "A reflectance is a flat surface's at normal incidence, and the colour is that of its mirror reflection in daylight. They and ε are means over polarisations. The film is free-standing and has that mean ε, and the sunlight is AM1.5G. The sphere is far smaller than the wavelength, and a value for a range is a mean over photon energy. The dip is the lowest clear local minimum from 390 to 750 nm, and its place is only rough.", "r²SCAN puts the filled d bands of Au too high, so any transitions from them begin too low, in a true metal by some tenths of an eV.", "The lowest plasmon is taken as the first energy at which ε₁ rises through zero with an ε₂ under 2, or under 5 if that zero is sharp. The strongest peak of energy loss can lie far higher. Over 8 eV ε₁ often grazes zero, so the plasmon can be many eV wide, and another zero could have counted. Its energy hasn't been tested against measurement."], "structure": {"cell": {"a": 4.479, "c": 11.494}, "sites": [["Ba", "2a", 0, 0, 0], ["Au", "4e", 0, 0, 0.3674], ["Zn", "2c", 0, 0.5, 0.25], ["Al", "2d", 0, 0.5, 0.75]], "relaxed_in": "r²SCAN", "starting_structure": "a calculated one from the Alexandria database"}, "values": {"unscreened_plasma_energy_of_free_electrons_eV": 4.96, "least_unscreened_plasma_energy_over_polarisations_eV": 3.38, "polarisation_of_plasmon_and_onset": "across c", "lowest_plasmon_eV": 8.51, "interband_onset_eV": null, "reflectance_percent": {"450 nm": 64, "550 nm": 63, "633 nm": 66, "650 nm": 66}, "permittivity_at_633_nm": {"ε1": -11, "ε2": 20}, "dip_in_reflectance": {"wavelength_nm": 400, "reflectance_percent": 56}, "interband_ε2": {"0.5 eV": 53, "0.75 eV": 27, "1 eV": 25, "1.25 eV": 23, "1.5 eV": 26, "2 eV": 19, "3 eV": 6.8, "5 eV": 5.1}, "plasmonic_quality_−ε1/ε2_at_633_nm": 0.56, "colour_CIELAB": {"L*": 84, "a*": 1, "b*": 0, "C*": 1}, "sunlight_absorbed_by_an_opaque_piece_percent": 34, "daylight_through_a_10_nm_film_percent": 25, "width_of_hyperbolic_range_eV": 0.0, "absorption_of_a_small_sphere_in_water_um2_per_um3": {"400 to 700 nm": 20, "700 to 1350 nm": 5.1}, "mean_interband_ε2_from_800_to_2500_nm": 28}, "ground_state": {"method": "r²SCAN", "program": "dft", "energy_above_hull_meV_per_atom": 28, "magnetic_order": "none"}, "notes_on_the_results": {"notes": ["The free electrons' plasma energy is 4.96 eV (5.6 across c and 3.4 along c). The plasmon is given for light polarised across c, where the crystal conducts best. That polarisation's ε₁ first rises through zero at 4.23 eV, but with an ε₂ of 3.5 that is too damped to count as a plasmon. With such a loss a zero counts only if its width is under a fifth of its energy, and this one's width is 1.26 eV. The lowest zero that is sharp, or has little loss, is the plasmon at 8.51 eV. By axis, the lowest plasmons are: none under 8 eV (a zero at 4.23 eV is too damped) across c and 7.72 eV (a zero at 0.72 eV is too damped) along c.", "Up to 8 eV, the mean ε₂ of the transitions between bands has local peaks of 28 at 1.6 eV and 5.1 at 5.0 eV. For light polarised across c, the ε₂ of the transitions between bands is already over 1 at 0.3 eV, the lowest energy that is looked at, so no onset is given. A clear window, in which it stays under 1 just above the plasmon, is looked for only where the plasmon lies under 5 eV.", "At 633 nm, depending on the polarisation, it reflects 64% across c and 70% along c, a contrast of 5 points by the unrounded values.", "Between 0.5 and 5 eV, a small sphere of it in water absorbs with its most prominent peak at 3.72 eV, where its cross-section for each volume is 104 μm² per μm³ and ε is −2.8 + 3.4i for the polarisation that absorbs most. The sphere's plasmon needs ε₁ near −3.5 and a small ε₂.", "From 0.73 eV to 1.59 eV, ε₁ is negative for one polarisation and positive for another, and that is the widest of several such stretches. But to count as hyperbolic it has to be larger in size than ε₂ in both, and no such range is 0.05 eV wide. Within that stretch it comes nearest at 1.04 eV, where ε is −25 + 25i across c and 14 + 29i along c."]}, "run_times": {"this_property": ["r²SCAN single point with independent-particle optics (5 atoms, 512 k-points, 72 bands, k·p interpolation between the k-points): 56 s on 4 vCPUs (AMD EPYC)."]}}